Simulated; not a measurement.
{"formula": "LiTaO3", "space_group": "R3c", "property": "point defect", "of": {"defect": "interstitial Li"}, "method": {"name": "r²SCAN supercell at one k-point, searched from several starting structures in PBEsol, corrected for its size, and set against HSE06's band edges, with the energies of the states that are stable or nearly so from a larger supercell of 190 atoms", "program": "VASP 6.6.1, with our DFT code for the band edges and the permittivity, and pydefect 0.10.1 for the correction", "known_error": "This sort of defect wasn't checked systematically, but donors' levels deeper than 0.1 eV were 0.4 eV from measured ones on average, and anion vacancies' 0.6 eV; formation energies were 0.5 eV off for Schottky and Frenkel pairs, nearly all in halides, and a like calculation of neutral oxygen vacancies was 0.8 eV off; those tests had no larger supercell."}, "notes": ["Charges from +1 to −1 were calculated, in a supercell of 80 atoms whose images lie 10.3 Å apart. There, at one mean-value k-point, away from Γ, VASP relaxed ten defect structures with PBEsol, and then, with r²SCAN, the best at each charge that the defect held. A relaxation stops, often at its first step in the second functional, once it is predicted to gain under 4 meV more in the first or 8 meV in the second, and that gain is counted. One that runs out of steps may have up to 50 meV left. The size correction (after Kumagai and Oba) uses a static permittivity of 33 to 39 by axis.", "Only its likeliest places were calculated, so a lower one may have been missed. Only the nearest neighbours are listed, so longer bonds may be left out. In such a compound of Ta, HSE06's gap may be too wide as well as too narrow, and the levels' depths err with it. The edges' error also passes into the formation energies of charged states, and of those with a shallow or localised carrier.", "The remaining notes are on the crystal's structure and ground state.", "In a wide-gap oxide of Ti, V, Nb, Ta, Mo or W, the gap in r²SCAN is typically 0 to 15% below the measured edge of absorption, by our tests.", "With spin–orbit coupling a gap in r²SCAN is usually too narrow, so it needn't be nearer the real one than the gap without."], "caution": "Some of these results are doubtful; see the notes after them.", "structure": {"cell": {"a": 5.136, "c": 13.8}, "sites": [["Li", "6a", 0, 0, 0], ["Ta", "6a", 0, 0, 0.2168], ["O", "18b", 0.0471, 0.3437, 0.2856]], "relaxed_in": "r²SCAN", "starting_structure": "a measured one from the Crystallography Open Database"}, "values": {"host_band_gap_eV": 5.38, "stable_charges": [1, 0], "further_charges_may_be_stable": true, "transition_levels": [{"charges": "+1/0", "above_valence_band_eV": null, "below_conduction_band_eV": null}], "formation_energy_with_fermi_level_at_valence_band_top_eV": {"+1": -3.59, "0": null}, "formation_energy_with_fermi_level_in_mid_gap_eV": -0.9, "growth_for_these_energies": {"favours_the_defect": "most", "chemical_potentials_from_elements_at_0_K_eV": {"Li": -1.28}, "in_equilibrium_with": ["solid Li₃TaO₄ from the Materials Project", "solid LiTaO₂ (structure by analogy)"]}, "opposite_growth": {"chemical_potentials_from_elements_at_0_K_eV": {"Li": -3.31}, "in_equilibrium_with": ["O₂ gas at 1000 K and 1 bar", "solid LiTa₃O₈ from the Materials Project"], "adds_to_formation_energy_eV": 2.02}, "unpaired_electrons": {"+1": 0, "0": 1}}, "ground_state": {"method": "r²SCAN", "program": "our DFT code", "energy_above_hull_meV_per_atom": 0, "magnetic_order": "none"}, "notes_on_the_results": {"notes": ["Aligned by the mean electrostatic potential, HSE06's valence-band top lies 0.73 eV below r²SCAN's, and its conduction-band bottom 0.31 eV above r²SCAN's, whose gap is 4.35 eV with the supercell's settings. These values leave out spin–orbit coupling, which narrows the ground state's gap by 0.13 eV. Unless it is said below, a deep level stays put while those edges move, so its depth changes by that edge's shift.", "With r²SCAN, VASP also relaxed the states that are stable or nearly so in a larger supercell, of 190 atoms whose images lie 13.7 Å apart, and corrected them likewise. That changed their energies by +0.04 eV at +1 and −0.06 eV at 0 with the electron trapped. The results include those changes, while the structures, the relaxation that follows a capture and any other state's energy are the first cell's. Counting from the valence-band top, the first cell alone gave (+1/0) at 5.09 eV. Not all of that is settled.", "It isn't known whether the defect can turn negative.", "At a charge of +1, it has 6 O at 2.03 to 2.10 Å and 1 Li at 2.07 Å. At a charge of 0 the defect has the localised electron. 48% of its orbital is on one Ta, with 16% in all on two more Ta nearby. The first Ta's 6 bonds to O, of 1.97 to 2.00 Å, lengthen by between 0.00 and 0.08 Å.", "From its element at 0 K, whatever else that would form, it costs 1.28 eV less.", "The following capture's numbers are only for information, and aren't settled, since the energy of one of its two charges isn't. At a charge of 0 the defect can capture a hole from the valence-band top, which frees 4.99 eV. The atoms then move, by 1.4 amu^½ Å in mass-weighted distance, and give 0.84 eV to phonons, so the emission peaks at 4.16 eV. Of that relaxation, 0.37 eV is the correction for the cell's size, mostly for the ions' polarisation beyond it. The motion and its forces are only those within the cell. By the forces that set off that motion, the phonons' mean energy is 91 meV, and so the Huang–Rhys factor is 9.2. That makes the band 0.65 eV wide at half its height in the cold, and 0.67 eV at 300 K. The two states' parabolas cross 5.2 eV up, which is the classical barrier to capture without light. Any error in HSE06's gap passes into these energies.", "At a charge of 0 the electron is loosely trapped. In our tests such ones came out up to 1.1 eV deeper than in HSE06, so that charge's energy and levels aren't settled.", "These numbers aren't settled, and are only for information. With the Fermi level at the valence-band top, the formation energy came out at 1.40 eV at a charge of 0. A localised carrier's energy is from an orbital of the distorted cell without it, and moves with its band edge from r²SCAN to HSE06. Counted from the valence-band top, the runs put the level (+1/0) at 5.00 eV.", "O₂ is taken as no richer than at 1000 K and 1 bar, and all else is at 0 K. With the Fermi level less than 3.59 eV above the valence-band top its energy is below zero, so it would form until it had pushed the Fermi level back.", "The remaining notes are on the crystal's structure and ground state.", "Learned potentials relaxed some other structures of this formula and put them higher, and DFT didn't calculate them, so one may still be lower."]}, "run_times": {"this_property": ["Our DFT code, r²SCAN single point (10 atoms, 108 k-points): 4 s on 4 vCPUs (Intel Xeon 6975P-C).", "Our DFT code, HSE06 single point with band energies (10 atoms, 4×4×4 k-mesh, bands at 3 k-points): 14 s on 16 vCPUs (Intel Xeon).", "Our DFT code, r²SCAN single point with band energies (10 atoms, 6×6×6 k-mesh, bands at 4 k-points): 6 s on 4 vCPUs (AMD EPYC 9R45).", "Our DFT code, r²SCAN DFPT Γ-point phonons, permittivity and Born charges with their ground state (10 atoms, 108 k-points, 108-point k-mesh for the density and further k-points of its own for the field's response): 42 s on 4 vCPUs (Intel Xeon Platinum 8259CL).", "pydefect, finite-size charge corrections, 18 runs: 2 to 8 s each on 4 vCPUs, summing to 42 s.", "Its runs, timed or not, include those on the perfect crystal, and any on an element, but not those behind its hull of competing phases."]}}